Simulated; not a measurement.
{"formula": "Ta2Al", "space_group": "P4_2/mnm", "property": "relaxed structure and ground state", "method": {"name": "vdW-DF3-opt2", "program": "VASP 6.6.1", "in_general": "The crystal is relaxed with density functional theory in VASP, a plane-wave PAW code, using vdW-DF3-opt2, a nonlocal van der Waals functional, with spin. DFT starts from a learned potential's guess (PET-MAD or PET-OMat) where that lies near the starting structure, and from the starting structure too where the guess goes far. A few collinear magnetic orders are tried wherever a moment survives, and the relaxation keeps the starting symmetry unless such an order lowers it. All this is at 0 K, for perfectly ordered crystals, without zero-point energy, spin–orbit coupling or a Hubbard U. VASP gives the energies, forces and stresses, and our own optimiser moves the atoms and the cell, with the stress corrected for the finite cutoff."}, "values": {"volume_Å3_per_atom": 16.87, "density_g_per_cm3": 12.76, "formation_energy_eV_per_atom": -0.238, "band_gap_eV": 0.0, "magnetic_order": "none"}, "structure": {"cell": {"a": 9.881, "c": 5.184}, "sites": [["Ta", "4f", 0.3976, 0.3976, 0], ["Ta", "8i", 0.1292, 0.4642, 0], ["Ta", "8j", 0.1816, 0.1816, 0.2518], ["Al", "2a", 0, 0, 0], ["Al", "8i", 0.0665, 0.7374, 0]], "relaxed_in": "vdW-DF3-opt2", "starting_structure": "a calculated one from the Materials Project", "before_relaxation": {"space_group": "P4_2/mnm", "cell": {"a": 9.905, "c": 5.195}, "sites": [["Ta", "4f", 0.398, 0.398, 0], ["Ta", "8i", 0.1292, 0.4642, 0], ["Ta", "8j", 0.1814, 0.1814, 0.2518], ["Al", "2a", 0, 0, 0], ["Al", "8i", 0.0664, 0.7376, 0]]}}, "notes_on_the_results": {"notes": ["Relaxed Ta₂Al: space group P4_2/mnm, 30 atoms in the primitive cell, 16.87 Å³ per atom, 12.76 g/cm³", "Neighbours: Ta1 has 9 Ta at 2.73 to 3.29 Å and 6 Al (2 at 2.96 and 4 at 3.06 Å). Ta2 has 10 Ta (2 at 2.65 to 2.73 and 8 at 3.12 to 3.20 Å) and 4 Al (1 at 2.77, 1 at 2.78 and 2 at 2.82 Å). Ta3 has 9 Ta (2 at 2.57 to 2.61 and 7 at 3.12 to 3.29 Å) and 5 Al (1 at 2.85, 2 at 2.86 and 2 at 2.89 Å). Al1 has 4 Al at 2.68 Å and 8 Ta (4 at 2.85 and 4 at 2.96 Å) [icosahedron]. Al2 has 2 Al at 2.68 and 2.74 Å and 10 Ta at 2.77 to 3.06 Å [icosahedron].", "Formation energy: −0.238 eV per atom, from bcc Ta (space group Im-3m) and fcc Al (space group Fm-3m).", "Magnetism: no moments. No lower state came from starting with parallel spins.", "Band gap (vdW-DF3-opt2): none, so it is a metal. The density of states at the Fermi level, averaged over about 0.1 eV, is 0.57 per eV per atom."]}, "run_times": {"this_calculation": ["The learned potential PET-MAD, first guess at the structure, which DFT may not use (30 atoms): 12 s on 4 vCPUs (Intel Xeon).", "VASP, vdW-DF3-opt2 single point, 4 runs (30 atoms): from 2.8 min (90 k-points) to 13 min (12 k-points, spin-polarised, light settings) on 32 vCPUs, summing to 29 min.", "The learned potential PET-OMat, finite-difference Hessian to precondition DFT's relaxation (30 atoms): 17 s on 4 vCPUs (AMD EPYC).", "VASP, vdW-DF3-opt2 relaxation (30 atoms, 54 k-points, 4 steps): 18 min on 32 vCPUs (AMD EPYC).", "VASP, vdW-DF3-opt2 single point with band energies (30 atoms, 80 k-points, bands at 54 k-points): 10 min on 32 vCPUs (Intel Xeon).", "Together these used 30 vCPU-hours."]}}